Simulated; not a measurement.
{"formula": "Co4Nb2O9", "space_group": "P-3c1", "property": "a calculation that gave no result", "of": "the electronic and static permittivities, Born charges and optical vibrations at Γ", "method": {"name": "the dielectric response, starting from the crystal as relaxed in r²SCAN", "program": "our DFT code", "in_general": "Perturbation theory gives the electronic permittivity and, except in most magnets, the Born charges. Where it can't take the ground state's functional, another stands in. Harmonic vibrations give the ions' part. Against measurements, r²SCAN's electronic permittivity was typically 5% off (HSE06's 2%), at worst 31% high or 66% low, and the top frequency 3%. Across 120 crystals, r²SCAN's static permittivity was typically 4% off below 20, and 21% above. Our DFT code gives the electrons' response and force constants. A repeat uses VASP. Our own scripts take slopes where runs give only forces or Berry phases, impose symmetry and sum rules, find the modes, and apply Gonze and Lee's formulas."}, "notes": ["Its times may leave out other runs that it had begun."], "structure": {"cell": {"a": 5.141, "c": 14.097}, "sites": [["Co", "4d", "1/3", "2/3", 0.0152], ["Co", "4d", "1/3", "2/3", 0.3075], ["Nb", "4c", 0, 0, 0.1419], ["O", "6f", 0.291, 0, 0.25], ["O", "12g", 0.0213, 0.3438, 0.9164]], "relaxed_in": "r²SCAN", "starting_structure": "a measured one from the Crystallography Open Database"}, "notes_on_the_results": {"notes": ["The electrons did not reach self-consistency."]}, "run_times": {"this_calculation": ["Our DFT code, r²SCAN single point with Berry-phase polarisation (30 atoms, 192 k-points, spin-polarised): 2.6 min on 16 vCPUs (AMD EPYC).", "Our DFT code, r²SCAN single point with Berry-phase polarisation, with its SCF unconverged, 3 runs (30 atoms, 192 k-points, spin-polarised): 8.8 to 16 min each on 16 vCPUs, summing to 37 min.", "Together these used 11 vCPU-hours."]}}